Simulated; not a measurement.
{"film": "amorphous Ga₂O₃", "gas": "Ar", "method": "Plane-wave PAW DFT in VASP 6.6.1, at Γ, in fixed periodic cells with one neutral molecule or atom of the gas. The learned potential PET-MAD-S 1.6, with D3, proposed the sites and paths, and chose the optimiser's steps. Any structure here was then relaxed on r²SCAN+rVV10's own forces, with a cutoff of 400 eV and VASP's standard PAW datasets for most non-metals. Those settings also gave the vibrations, and leave multiple bonds such as N₂'s about 1% too long. Energies are single points at those structures, with more accurate datasets and a cutoff of 600 eV, in r²SCAN+rVV10, rev-vdW-DF2, PBE0-D3(BJ) and r²SCAN. The last lacks long-range dispersion, and any of them may prefer another site or path than the first's. Spin is assumed to be absent. Energies have no zero-point or thermal term, unless they say so.", "cells": "The film is modelled by 6 periodic cells, with no surface, which were chosen from 8 for a low energy and a wide gap. First the learned potential PET-MAD-S 1.6 quenched them from the melt at a median of about 50 K/ps, with springs to keep hot anions from pairing. r²SCAN, in an earlier build of our DFT code, then aged each by keeping whichever of over 100 local disturbances lowered it, and r²SCAN+rVV10 relaxed it to zero stress. This case tried 5 of them, with their atoms relaxed again in VASP.", "check_against_measurements": "This case has no verdict of its own. r²SCAN+rVV10's medians, with zero-point energy, were compared with measurements by marks that were set beforehand. For He, Ne, H₂, O₂, Ar and N₂ in plain, melt-quenched amorphous SiO₂ they're 0.07 eV from silica glass's heats of solution on average, and five bind too strongly. That passes the mark of 0.1 eV, but is 64% of their mean size, so it shows little more than that they're small. SiO₂ of ordinary density that was built by bond switching does the same.", "known_errors": "These are in r²SCAN+rVV10, with percentages of the values' mean size. A case's cells scatter by 0.12 eV (33%) on average, as a standard deviation, so a median of five is itself rough. In cells of 22 films, nearly all of light elements, eight k-points, relaxing at the final settings, or single points in a second code (our DFT code) each moved the value by at most 0.006 eV (under 2%) on average, as did eight copies of the cell with one molecule, in the learned potential. A harder search from another seed found a site more than 0.05 eV lower in 1 of 30 cells, by 0.38 eV (57% of that one).", "film_alone": {"atoms_in_a_cell": {"Ga": 42, "O": 63}, "density_g_per_cm3": 5.38, "median_gap_at_Γ_eV": {"r²SCAN+rVV10": 2.44, "rev-vdW-DF2": 1.9, "PBE0-D3(BJ)": 4.38, "r²SCAN": 2.48}}, "definitions": "A cell's energy of solution is that of moving one molecule or atom from the vacuum to the lowest site found in that cell, and is negative where it binds. The gas has to stay whole, with no new covalent bond, though it may bind to a metal's ion, and H₂O, NH₃, HF and H₂ to any cation. The potential relaxed it from dozens of starts in each cell, and r²SCAN+rVV10 from the lowest few of those. A real film also has rare sites that cells so small lack, which could hold the first of a gas more tightly. The gas's vibrations are harmonic, with the film held. One whose force constant is negative or under 0.05 eV/Å² is listed as soft, and is raised to that wherever it's used. The film's strain energy is that of its atoms as they stand, with the gas taken away, minus the relaxed film's. Two of the film's atoms count as bonded up to 0.33 Å beyond their covalent radii's sum, but not a metal to a metal, Si or Ge, nor two cations that only share an edge. A bond is listed as broken or made only if their distance also changes by more than 0.5 Å.", "cells_with_a_value": 5, "median_energy_of_solution_eV": {"r²SCAN+rVV10": 0.77, "rev-vdW-DF2": 0.94, "PBE0-D3(BJ)": 1.09, "r²SCAN": 1.16}, "methods_with_dispersion_agree": {"on_the_sign": true, "spread_eV": 0.32, "as_a_percent_of_r²SCAN+rVV10's": 42}, "r²SCAN+rVV10's_median_with_the_gas's_zero-point_energy_eV": 0.79, "by_cell": {"cell 1": {"energy_above_the_free_gas_eV": {"r²SCAN+rVV10": 0.2, "rev-vdW-DF2": 0.39, "PBE0-D3(BJ)": 0.31, "r²SCAN": 0.52}, "r²SCAN+rVV10": {"zero-point_energy_above_the_free_gas's_eV": 0.03, "gas's_wavenumbers_per_cm": [90, 150, 160], "nearest_contacts_Å": "Ar···O 2.85, Ar···O 2.90, Ar···O 2.93, Ar···O 2.93, Ar···O 3.01, Ar···O 3.04", "gas's_Bader_charge": -0.02, "from_its_centre_to_the_untouched_film's_nearest_atom_Å": 2.62, "film's_largest_move_Å": "O 0.23", "film's_strain_energy_eV": 0.09, "film's_bonds_changed": "none", "film's_atoms_within_4_Å_of_that_centre": "O -2.47 -0.63 -1.27; O 1.69 -2.34 0.28; O 0.99 2.34 1.46; O 0.82 -1.54 -2.36; O 1.25 2.22 -1.62; O 2.07 -0.19 2.22; Ga -3.07 0.60 -0.11; O -2.41 1.26 1.57; Ga -0.67 2.05 2.36; Ga 2.35 -1.75 -1.33; O -0.74 0.28 3.12; Ga 0.70 -0.75 3.29; Ga 1.07 3.37 -0.12; Ga -2.82 -2.19 -0.43; O -2.98 -1.63 1.39; O 3.44 -0.31 -1.40; Ga 2.90 1.39 -2.07; Ga -0.28 -3.08 -2.30; Ga 2.65 1.69 2.24; O -1.52 -3.43 -0.97; Ga 2.71 -2.02 1.88; Ga 0.36 2.08 -3.26; Ga -2.57 -0.23 3.05"}}, "cell 2": {"energy_above_the_free_gas_eV": {"r²SCAN+rVV10": 0.72, "rev-vdW-DF2": 0.94, "PBE0-D3(BJ)": 0.83, "r²SCAN": 1.05}, "r²SCAN+rVV10": {"zero-point_energy_above_the_free_gas's_eV": 0.03, "gas's_wavenumbers_per_cm": [160, 170, 190], "nearest_contacts_Å": "Ar···O 2.64, Ar···O 2.79, Ar···O 2.82, Ar···Ga 2.85, Ar···O 2.89, Ar···O 2.95", "gas's_Bader_charge": -0.02, "from_its_centre_to_the_untouched_film's_nearest_atom_Å": 2.38, "film's_largest_move_Å": "O 0.45", "film's_strain_energy_eV": 0.28, "film's_bonds_changed": "none", "film's_atoms_within_4_Å_of_that_centre": "O 2.53 0.61 0.45; O -1.41 1.59 1.81; O -0.19 0.50 -2.77; Ga -1.46 -2.45 0.18; O 0.37 -2.86 0.17; O -1.87 -1.51 1.70; Ga -1.93 -0.30 -2.37; O 0.13 2.99 -0.72; O -2.40 -1.63 -1.14; Ga -0.64 2.21 -2.14; O 0.93 -1.65 2.54; O 2.21 -1.43 -1.89; Ga -0.84 3.05 0.82; Ga -2.66 0.17 1.99; O -2.38 1.50 -1.92; Ga 0.96 -0.79 -3.28; Ga 1.11 -2.97 -1.50; O -0.09 -2.27 -2.76; O 1.03 2.76 2.05; O -3.55 0.41 0.35; Ga 3.41 0.08 -1.32; Ga 2.62 2.28 1.21; Ga -0.26 1.54 3.34; Ga 3.39 -0.74 1.38; Ga -0.86 -1.85 3.28; Ga 1.46 -3.27 1.73"}}, "cell 3": {"energy_above_the_free_gas_eV": {"r²SCAN+rVV10": 1.44, "rev-vdW-DF2": 1.59, "PBE0-D3(BJ)": 1.64, "r²SCAN": 1.77}, "r²SCAN+rVV10": {"zero-point_energy_above_the_free_gas's_eV": 0.03, "gas's_wavenumbers_per_cm": [130, 150, 240], "nearest_contacts_Å": "Ar···O 2.67, Ar···O 2.69, Ar···O 2.83, Ar···O 2.84, Ar···Ga 2.86, Ar···Ga 2.93", "gas's_Bader_charge": -0.03, "from_its_centre_to_the_untouched_film's_nearest_atom_Å": 1.49, "film's_largest_move_Å": "O 1.22", "film's_strain_energy_eV": 0.79, "part_of_that_which_stays_once_the_film_is_relaxed_without_the_gas_eV": 0.21, "film's_bonds_changed": {"broken": {"Ga–O": 1}, "made": {"Ga–O": 3}}, "film's_atoms_within_4_Å_of_that_centre": "O -0.81 -2.01 1.57; O 2.05 0.95 -1.45; O -1.96 -1.23 -1.63; O -1.54 1.00 2.17; Ga -2.08 -0.78 1.81; Ga 0.70 1.08 -2.63; O 2.77 0.41 0.91; O -1.09 1.63 -2.32; O 2.10 -2.22 0.15; Ga -2.50 0.58 -1.67; Ga 2.94 -0.60 -0.63; O -0.74 2.92 0.58; Ga 2.33 2.13 0.05; Ga -0.05 2.24 2.34; O -3.18 1.10 -0.05; Ga -0.75 -1.72 -2.97; O 0.66 -0.58 -3.48; O 1.66 2.76 1.66; Ga -2.49 2.40 1.13; O -3.58 -1.25 0.77; Ga -1.11 -3.61 0.84; Ga 1.55 -3.50 -1.09; O 0.52 -3.05 -2.53"}}, "cell 4": {"energy_above_the_free_gas_eV": {"r²SCAN+rVV10": 0.95, "rev-vdW-DF2": 1.14, "PBE0-D3(BJ)": 1.09, "r²SCAN": 1.3}, "r²SCAN+rVV10": {"zero-point_energy_above_the_free_gas's_eV": 0.03, "gas's_wavenumbers_per_cm": [140, 170, 220], "nearest_contacts_Å": "Ar···O 2.68, Ar···O 2.71, Ar···O 2.88, Ar···O 2.89, Ar···O 2.89, Ar···O 2.91", "gas's_Bader_charge": -0.02, "from_its_centre_to_the_untouched_film's_nearest_atom_Å": 2.26, "film's_largest_move_Å": "O 0.49", "film's_strain_energy_eV": 0.4, "part_of_that_which_stays_once_the_film_is_relaxed_without_the_gas_eV": 0.04, "film's_bonds_changed": {"broken": {"Ga–O": 1}, "made": {"Ga–O": 1}}, "film's_atoms_within_4_Å_of_that_centre": "O 1.59 -1.33 1.69; O -1.10 0.21 -2.47; O -1.50 -2.34 -0.74; O -1.29 1.50 2.11; O 0.42 2.84 -0.36; O 2.11 0.87 -1.81; O -2.94 0.12 -0.02; Ga 0.00 -1.55 2.56; Ga 2.14 2.18 -0.50; O -1.77 -1.29 2.21; Ga 0.64 0.69 -2.97; Ga -0.57 2.90 1.18; Ga -0.93 -1.70 -2.55; O 2.46 1.68 1.19; Ga 2.12 0.36 2.49; Ga -2.75 0.32 1.84; O 0.51 0.12 3.46; Ga -3.13 -1.83 0.07; O 0.84 -1.25 -3.32; O -2.39 2.66 -1.09; Ga 2.40 -2.75 0.86; O 3.41 -1.61 -0.40; Ga -0.58 -3.78 0.06; O 1.23 -3.62 -0.41; Ga -2.05 1.77 -2.75; Ga 3.54 -0.31 -1.73; O -0.25 2.58 -3.03"}}, "cell 5": {"energy_above_the_free_gas_eV": {"r²SCAN+rVV10": 0.77, "rev-vdW-DF2": 0.77, "PBE0-D3(BJ)": 1.12, "r²SCAN": 1.16}, "r²SCAN+rVV10": {"zero-point_energy_above_the_free_gas's_eV": 0.03, "gas's_wavenumbers_per_cm": [90, 120, 210], "nearest_contacts_Å": "Ar···O 2.69, Ar···O 2.80, Ar···O 2.84, Ar···Ga 2.92, Ar···O 3.03, Ar···O 3.04", "gas's_Bader_charge": -0.02, "from_its_centre_to_the_untouched_film's_nearest_atom_Å": 1.28, "film's_largest_move_Å": "O 1.94", "film's_strain_energy_eV": 0.6, "part_of_that_which_stays_once_the_film_is_relaxed_without_the_gas_eV": 0.28, "film's_bonds_changed": {"broken": {"Ga–O": 8}, "made": {"Ga–O": 9}}, "film's_atoms_within_4_Å_of_that_centre": "O -2.41 1.18 -0.26; O 2.69 -0.01 -0.77; O 0.60 -2.60 -0.97; Ga 2.63 -0.94 0.87; O 2.02 2.19 0.53; O 1.45 -2.03 1.74; Ga -2.92 -0.19 0.95; O 0.29 -0.02 3.16; O -1.91 1.40 2.25; O -0.83 0.99 -3.07; Ga -1.87 2.69 0.73; O -2.95 -1.68 -0.26; Ga -0.11 1.82 2.91; O -2.21 -1.43 2.21; Ga 0.68 -3.40 0.64; O -0.84 3.34 -0.74; Ga -2.49 1.35 -2.13; Ga 2.96 1.80 -1.18; Ga 0.93 3.60 -0.08; O -0.24 3.36 1.67; Ga -0.92 -1.40 3.54; O 3.24 0.24 2.18"}}}, "run_times": ["r²SCAN+rVV10 relaxation and vibrations of the free gas, in VASP (1 atoms): 98 s on 16 vCPUs (Intel Xeon).", "single points in r²SCAN+rVV10, then rev-vdW-DF2, then r²SCAN, then PBE0-D3(BJ), in VASP, 16 runs (1 to 106 atoms): 177 to 5,034 s each on 16 vCPUs (AMD EPYC, Intel Xeon).", "r²SCAN+rVV10 relaxation of the film alone, in VASP, 14 runs (105 atoms): 362 to 2,473 s each on 16 vCPUs (AMD EPYC, Intel Xeon).", "the search for sites and paths with the learned potential PET-MAD-S 1.6, 5 runs (106 atoms): 4,083 to 10,984 s each on 16 vCPUs (AMD EPYC, Intel Xeon).", "r²SCAN+rVV10 relaxation of the gas at a site, in VASP, 12 runs (106 atoms): 272 to 739 s each on 16 vCPUs (AMD EPYC, Intel Xeon).", "r²SCAN+rVV10 search for the saddle at a top, in VASP, 39 runs (106 atoms): 632 to 7,702 s each on 16 vCPUs (AMD EPYC, Intel Xeon).", "r²SCAN+rVV10 relaxations from both sides of the highest top, in VASP, 6 runs (106 atoms): 2,264 to 5,245 s each on 16 vCPUs (AMD EPYC, Intel Xeon).", "single points in r²SCAN+rVV10, in VASP, 10 runs (105 atoms): 559 to 1,862 s each on 16 vCPUs (AMD EPYC, Intel Xeon).", "r²SCAN+rVV10 vibrations of the gas in the held film, in VASP, 10 runs (106 atoms): 752 to 1,833 s each on 16 vCPUs (AMD EPYC, Intel Xeon)."]}